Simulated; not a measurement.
{"formula": "C3BiH9", "space_group": "P-1", "property": "phonon spectrum", "method": {"name": "harmonic phonons by finite displacements in r²SCAN+rVV10", "program": "The DFT code for the forces and phonopy 4.13 for the interpolation, with our own scripts for the force constants and sums", "known_error": "In our tests of r²SCAN on insulators without moments, the highest optical frequency at Γ, without any longitudinal shift, was typically 1.3% from the measured one (91 crystals) and the entropy at 298 K 1.2% (62), with nine in ten within about 6 and 4%, but one soft polar mode was 30% too low."}, "notes": ["The force constants are from frozen waves at 8 distinct wavevectors, on a superlattice that is at least 12 Å across.", "The LO–TO splitting is from Born charges and ε∞ found by perturbation theory with r²SCAN.", "The sums over the modes are given whether or not the crystal survives to each temperature, and leave out anharmonicity and thermal expansion.", "The low modes, which move whole molecules or free atoms against one another, weren't tested against measurement.", "An instability between the calculated wavevectors could be missed, as could a weak one to a uniform strain.", "The Debye temperature is that of a Debye spectrum with the same mean frequency, and can lie far from the usual one, which rests on the sound waves.", "The dispersion's lines are in the reciprocal axes of the conventional cell, and run from Γ up to the wave that doubles the primitive cell. A point with * is interpolated, which is least sure for the lowest branches, and can make a real mode imaginary. At ζ = 0 the longitudinal modes have their shift for that direction.", "Wavevectors q are in the reciprocal axes of the conventional cell.", "The vibrations are calculated without spin–orbit coupling, which can shift them with such heavy atoms.", "The remaining notes are on the crystal's structure and ground state.", "In a crystal of molecules, the gap in r²SCAN+rVV10 was typically 35 to 45% narrower than by G₀W₀ in our tests.", "With spin–orbit coupling a gap in r²SCAN+rVV10 is usually too narrow, so it needn't be nearer the real one than the gap without."], "caution": "Some of these results are doubtful; see the notes after them.", "values": {"has_imaginary_modes": null, "highest_frequency_cm-1": 3147, "optical_frequencies_at_gamma_cm-1": [29, 42, 44, 67, 76, 85, 95, 101, 107, 124, 127, 146, 151, 162, 172, 174, 187, 193, 201, 205, 207, 456, 458, 465, 471, 474, 477, 666, 669, 677, 685, 686, 692, 755, 758, 773, 779, 780, 781, 1151, 1152, 1156, 1167, 1172, 1178, 1422, 1422, 1428, 1429, 1432, 1433, 1436, 1439, 1446, 1446, 1447, 1454, 3022, 3022, 3033, 3034, 3035, 3036, 3124, 3125, 3134, 3136, 3138, 3140, 3141, 3142, 3142, 3144, 3145, 3146], "frequencies_at_zone_boundary_cm-1": {"q = (0, 0, 1/2)": [14, 22, 23, 26, 28, 35, 56, 56, 96, 96, 99, 106, 122, 141, 151, 151, 162, 178, 180, 187, 194, 194, 202, 205, 456, 458, 466, 472, 473, 480, 665, 670, 681, 683, 688, 688, 757, 757, 776, 778, 780, 785, 1150, 1152, 1158, 1165, 1170, 1180, 1422, 1424, 1427, 1429, 1434, 1434, 1436, 1442, 1445, 1447, 1448, 1452, 3022, 3022, 3033, 3034, 3035, 3036, 3124, 3125, 3135, 3135, 3138, 3139, 3141, 3142, 3143, 3144, 3145, 3146], "q = (0, 1/2, 0)": [21, 24, 26, 27, 41, 45, 74, 81, 85, 93, 97, 117, 124, 128, 143, 149, 156, 168, 180, 180, 194, 196, 206, 207, 455, 460, 467, 470, 474, 479, 667, 671, 681, 682, 688, 688, 757, 758, 771, 778, 779, 782, 1149, 1158, 1161, 1166, 1176, 1179, 1418, 1421, 1424, 1430, 1432, 1432, 1436, 1438, 1444, 1450, 1453, 1460, 3022, 3022, 3033, 3033, 3036, 3036, 3125, 3125, 3135, 3135, 3139, 3140, 3140, 3141, 3144, 3144, 3146, 3146], "q = (1/2, 1/2, 1/2)": [22, 25, 33, 39, 46, 46, 58, 60, 91, 94, 100, 102, 130, 137, 148, 153, 163, 173, 174, 182, 188, 192, 195, 204, 465, 467, 468, 468, 477, 479, 675, 675, 688, 692, 695, 698, 750, 755, 772, 775, 776, 778, 1138, 1142, 1160, 1161, 1177, 1182, 1419, 1422, 1425, 1431, 1432, 1433, 1439, 1441, 1445, 1447, 1452, 1456, 3023, 3023, 3034, 3034, 3036, 3036, 3124, 3125, 3135, 3135, 3138, 3140, 3141, 3141, 3142, 3143, 3146, 3147], "q = (0, 1/2, 1/2)": [22, 25, 29, 34, 40, 40, 57, 74, 88, 90, 102, 120, 124, 138, 149, 152, 157, 167, 179, 180, 193, 197, 201, 204, 455, 460, 466, 473, 474, 479, 669, 670, 680, 683, 687, 690, 755, 762, 773, 776, 778, 782, 1149, 1158, 1161, 1163, 1176, 1177, 1419, 1419, 1425, 1429, 1431, 1433, 1440, 1440, 1443, 1450, 1451, 1460, 3022, 3022, 3033, 3033, 3036, 3037, 3125, 3125, 3135, 3136, 3139, 3139, 3140, 3142, 3143, 3144, 3146, 3146], "q = (1/2, 0, 1/2)": [23, 25, 37, 43, 44, 52, 56, 69, 79, 81, 104, 105, 127, 135, 145, 160, 168, 172, 177, 180, 184, 193, 203, 204, 464, 465, 470, 473, 476, 477, 671, 674, 686, 689, 696, 698, 745, 747, 777, 777, 781, 782, 1140, 1145, 1162, 1162, 1177, 1177, 1422, 1424, 1426, 1429, 1432, 1437, 1439, 1439, 1443, 1445, 1453, 1458, 3022, 3023, 3033, 3034, 3036, 3036, 3124, 3125, 3134, 3136, 3138, 3139, 3141, 3141, 3143, 3144, 3146, 3147], "q = (1/2, 0, 0)": [25, 32, 36, 37, 45, 46, 69, 74, 85, 86, 100, 105, 117, 122, 153, 161, 162, 167, 180, 181, 187, 194, 204, 206, 466, 467, 468, 470, 476, 477, 670, 674, 684, 693, 695, 698, 744, 748, 770, 776, 780, 788, 1140, 1146, 1161, 1163, 1174, 1180, 1422, 1425, 1427, 1429, 1433, 1434, 1436, 1439, 1442, 1447, 1454, 1455, 3022, 3023, 3033, 3034, 3036, 3036, 3124, 3125, 3135, 3135, 3138, 3139, 3141, 3141, 3142, 3144, 3146, 3147], "q = (1/2, 1/2, 0)": [29, 32, 35, 39, 44, 44, 73, 81, 82, 95, 100, 101, 120, 136, 142, 154, 158, 174, 174, 177, 187, 192, 203, 206, 466, 468, 470, 472, 474, 475, 675, 675, 687, 693, 696, 696, 748, 754, 770, 774, 779, 780, 1137, 1144, 1161, 1161, 1173, 1183, 1418, 1422, 1427, 1430, 1431, 1434, 1437, 1439, 1446, 1448, 1449, 1458, 3023, 3023, 3034, 3034, 3036, 3036, 3124, 3125, 3135, 3136, 3138, 3140, 3141, 3141, 3142, 3143, 3147, 3147]}, "dispersion_cm-1": {"(ζ, 0, 0)": {"ζ = 0": [0, 0, 0, 29, 42, 44, 67, 77, 85, 95, 101, 107, 124, 127, 146, 151, 162, 172, 174, 187, 193, 201, 205, 207, 458, 459, 468, 473, 474, 477, 666, 669, 677, 685, 686, 692, 755, 758, 774, 779, 781, 784, 1151, 1152, 1156, 1167, 1172, 1178, 1422, 1422, 1428, 1429, 1432, 1433, 1436, 1439, 1446, 1446, 1447, 1454, 3022, 3023, 3033, 3034, 3035, 3036, 3124, 3125, 3134, 3136, 3138, 3140, 3141, 3142, 3143, 3144, 3145, 3146], "ζ = 1/4*": [16, 21, 30, 36, 40, 45, 67, 78, 82, 92, 98, 108, 120, 124, 151, 156, 161, 170, 178, 186, 186, 197, 204, 208, 462, 463, 468, 471, 475, 477, 668, 674, 678, 687, 691, 695, 750, 754, 772, 778, 781, 785, 1145, 1148, 1157, 1166, 1174, 1179, 1422, 1425, 1427, 1430, 1432, 1434, 1436, 1438, 1444, 1447, 1450, 1455, 3022, 3023, 3033, 3034, 3035, 3036, 3124, 3125, 3134, 3135, 3138, 3140, 3141, 3142, 3142, 3144, 3146, 3147], "ζ = 1/2": [25, 32, 36, 37, 45, 46, 69, 74, 85, 86, 100, 105, 117, 122, 153, 161, 162, 167, 180, 181, 187, 194, 204, 206, 466, 467, 468, 470, 476, 477, 670, 674, 684, 693, 695, 698, 744, 748, 770, 776, 780, 788, 1140, 1146, 1161, 1163, 1174, 1180, 1422, 1425, 1427, 1429, 1433, 1434, 1436, 1439, 1442, 1447, 1454, 1455, 3022, 3023, 3033, 3034, 3036, 3036, 3124, 3125, 3135, 3135, 3138, 3139, 3141, 3141, 3142, 3144, 3146, 3147]}, "(0, ζ, 0)": {"ζ = 0": [0, 0, 0, 29, 42, 44, 67, 77, 85, 95, 101, 107, 124, 127, 145, 151, 162, 172, 174, 187, 194, 201, 205, 207, 456, 458, 468, 474, 475, 477, 666, 669, 677, 685, 686, 692, 756, 758, 775, 779, 781, 781, 1151, 1152, 1156, 1167, 1172, 1178, 1422, 1422, 1428, 1429, 1432, 1433, 1437, 1439, 1446, 1446, 1447, 1454, 3022, 3022, 3034, 3034, 3035, 3036, 3124, 3125, 3134, 3136, 3138, 3140, 3141, 3142, 3143, 3144, 3145, 3146], "ζ = 1/4*": [13, 16, 28, 31, 36, 43, 71, 79, 82, 96, 103, 115, 117, 130, 143, 148, 159, 171, 174, 184, 193, 201, 207, 207, 455, 459, 468, 471, 475, 478, 667, 670, 679, 684, 687, 690, 756, 759, 772, 776, 781, 783, 1150, 1156, 1158, 1166, 1176, 1177, 1419, 1422, 1426, 1430, 1433, 1433, 1436, 1437, 1445, 1449, 1453, 1455, 3022, 3022, 3033, 3033, 3036, 3036, 3124, 3125, 3135, 3136, 3138, 3140, 3140, 3142, 3143, 3144, 3146, 3146], "ζ = 1/2": [21, 24, 26, 27, 41, 45, 74, 81, 85, 93, 97, 117, 124, 128, 143, 149, 156, 168, 180, 180, 194, 196, 206, 207, 455, 460, 467, 470, 474, 479, 667, 671, 681, 682, 688, 688, 757, 758, 771, 778, 779, 782, 1149, 1158, 1161, 1166, 1176, 1179, 1418, 1421, 1424, 1430, 1432, 1432, 1436, 1438, 1444, 1450, 1453, 1460, 3022, 3022, 3033, 3033, 3036, 3036, 3125, 3125, 3135, 3135, 3139, 3140, 3140, 3141, 3144, 3144, 3146, 3146]}, "(0, 0, ζ)": {"ζ = 0": [0, 0, 0, 29, 42, 44, 67, 77, 85, 95, 101, 107, 124, 127, 145, 151, 162, 174, 174, 187, 193, 201, 205, 207, 456, 458, 465, 474, 474, 477, 666, 669, 677, 685, 686, 692, 755, 758, 778, 779, 780, 781, 1151, 1152, 1156, 1167, 1172, 1178, 1422, 1422, 1428, 1429, 1433, 1433, 1437, 1439, 1446, 1447, 1447, 1454, 3022, 3022, 3033, 3034, 3035, 3036, 3124, 3125, 3135, 3136, 3138, 3140, 3141, 3142, 3142, 3144, 3145, 3146], "ζ = 1/4*": [11, 14, 17, 27, 36, 40, 61, 64, 93, 95, 100, 107, 121, 137, 148, 151, 162, 175, 177, 186, 193, 199, 205, 205, 456, 458, 466, 473, 473, 479, 665, 669, 678, 684, 687, 690, 756, 758, 777, 778, 780, 784, 1151, 1152, 1157, 1166, 1170, 1179, 1422, 1423, 1428, 1429, 1431, 1434, 1438, 1439, 1445, 1447, 1448, 1453, 3022, 3022, 3033, 3034, 3035, 3036, 3124, 3125, 3135, 3136, 3138, 3140, 3141, 3142, 3143, 3144, 3145, 3146], "ζ = 1/2": [14, 22, 23, 26, 28, 35, 56, 56, 96, 96, 99, 106, 122, 141, 151, 151, 162, 178, 180, 187, 194, 194, 202, 205, 456, 458, 466, 472, 473, 480, 665, 670, 681, 683, 688, 688, 757, 757, 776, 778, 780, 785, 1150, 1152, 1158, 1165, 1170, 1180, 1422, 1424, 1427, 1429, 1434, 1434, 1436, 1442, 1445, 1447, 1448, 1452, 3022, 3022, 3033, 3034, 3035, 3036, 3124, 3125, 3135, 3135, 3138, 3139, 3141, 3142, 3143, 3144, 3145, 3146]}}, "density_of_states": {"bin_width_cm-1": 200, "percent_of_modes": [28, 2, 8, 15, 0, 8, 0, 15, 0, 0, 0, 0, 0, 0, 0, 23]}, "mean_frequency_cm-1": 1210, "mean_frequency_by_element_cm-1": {"C": 589, "Bi": 71, "H": 1543}, "debye_temperature_of_the_mean_frequency_K": 2320, "widest_gap_cm-1": 1562, "branch_groups": [{"branches": 24, "range_cm-1": [0, 209], "kinetic_energy_percent": {"H": 40, "C": 36, "Bi": 23}}, {"branches": 6, "range_cm-1": [455, 480], "kinetic_energy_percent": {"C": 76, "H": 18}}, {"branches": 6, "range_cm-1": [665, 699], "kinetic_energy_percent": {"H": 89, "C": 11}}, {"branches": 2, "range_cm-1": [744, 762], "kinetic_energy_percent": {"H": 82, "C": 18}}, {"branches": 4, "range_cm-1": [770, 788], "kinetic_energy_percent": {"H": 81, "C": 18}}, {"branches": 6, "range_cm-1": [1137, 1183], "kinetic_energy_percent": {"H": 83, "C": 17}}, {"branches": 12, "range_cm-1": [1417, 1460], "kinetic_energy_percent": {"H": 95}}, {"branches": 2, "range_cm-1": [3022, 3023], "kinetic_energy_percent": {"H": 98}}, {"branches": 4, "range_cm-1": [3033, 3037], "kinetic_energy_percent": {"H": 98}}, {"branches": 2, "range_cm-1": [3124, 3125], "kinetic_energy_percent": {"H": 91}}, {"branches": 10, "range_cm-1": [3134, 3147], "kinetic_energy_percent": {"H": 91}}], "zero_point_energy_meV_per_atom": 224.9, "vibrational_free_energy_meV_per_atom": {"50 K": 224, "100 K": 222, "200 K": 212, "298 K": 199, "600 K": 136, "1000 K": 17}, "vibrational_entropy_J_per_K_mol_atoms": {"50 K": 3.1, "100 K": 6.5, "200 K": 11.5, "298 K": 15.3, "600 K": 24.3, "1000 K": 32.9}, "isochoric_heat_capacity_J_per_K_mol_atoms": {"50 K": 3.7, "100 K": 6.1, "200 K": 8.6, "298 K": 10.6, "600 K": 15.1, "1000 K": 18.6}, "isochoric_specific_heat_at_298_K_J_per_g_K": 0.543, "mean_on_site_force_constant_N_per_m": {"C": 676, "Bi": 237, "H": 217}, "rms_displacement_along_one_axis_at_298_K_Å": null, "rms_displacement_along_one_axis_at_0_K_Å": null, "rms_displacement_by_axis_at_298_K_Å": null}, "structure": {"cell": {"a": 6.01, "b": 6.382, "c": 8.628, "alpha": 101.54, "beta": 96.89, "gamma": 120.5}, "sites": [["C", "2i", 0.0223, 0.3659, 0.1684], ["C", "2i", 0.164, 0.2414, 0.7131], ["C", "2i", 0.4381, 0.7762, 0.6228], ["Bi", "2i", 0.3739, 0.6608, 0.8536], ["H", "2i", -0.0303, 0.8005, 0.402], ["H", "2i", -0.0695, 0.6777, 0.7212], ["H", "2i", 0.0061, 0.2301, 0.0612], ["H", "2i", 0.1779, 0.56, 0.1759], ["H", "2i", 0.0494, 0.128, 0.7868], ["H", "2i", 0.3125, 0.1984, 0.6888], ["H", "2i", 0.2444, 0.6742, 0.5334], ["H", "2i", 0.5302, 0.9813, 0.6496], ["H", "2i", 0.4306, 0.275, 0.4255]], "relaxed_in": "r²SCAN+rVV10", "starting_structure": "a measured one from the Crystallography Open Database"}, "ground_state": {"method": "r²SCAN+rVV10", "program": "dft", "energy_above_hull_meV_per_atom": 170, "magnetic_order": "none"}, "notes_on_the_results": {"notes": ["The mode of 14 cm⁻¹ at q = (0, 0, 1/2) is within the calculation's noise of zero, and so might be imaginary.", "The optical frequencies at Γ are without the shift of the longitudinal modes, which takes none above the highest.", "The zone's boundary is listed only where a wave doubles the cell. The softest mode there has 85% of its kinetic energy on Bi. H moves furthest.", "A mode at Γ or on the zone's boundary is too soft, beside the calculation's noise, to be sure of its frequency or that it's real, so the displacements are unsettled and may be far off, and the sums at 50 to 200 K are less sure than the rest.", "The remaining notes are on the crystal's structure and ground state.", "Its volume ends 8% smaller than in the measured structure from which it began. The calculation leaves out thermal and zero-point expansion."]}, "run_times": {"this_property": ["r²SCAN+rVV10 single point, 352 runs: from 5 s (26 atoms, 48 k-points) to 26 s (52 atoms, 24 k-points) on 16 vCPUs, summing to 83 min.", "r²SCAN DFPT permittivity and Born charges with their ground state (26 atoms, 40 k-points, further k-points of its own for the field's response): 11 s on 16 vCPUs (AMD EPYC).", "phonopy, phonon spectrum and thermal properties from given force constants (26 atoms): 46 s on 4 vCPUs (Intel Xeon).", "phonopy, phonon density of states from given force constants (26 atoms): 17 s on 4 vCPUs (Intel Xeon).", "phonopy, phonon dispersion from given force constants (26 atoms): 3 s on 4 vCPUs (Intel Xeon).", "Together these used 22 vCPU-hours."]}}